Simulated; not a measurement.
{"formula": "SnNbO4", "space_group": "Cm", "property": "band gap under pressure", "method": {"name": "r²SCAN, from cells of slightly less and more volume with the shape and atoms relaxed, at 0 K", "program": "dft", "known_error": "In our tests of r²SCAN on nine mostly stiff crystals without moments, the gap's dE/d ln V was on average 1.0 eV from the measured one and its dE/dP 7 meV per GPa, though a soft crystal's error per GPa can be many times that."}, "notes": ["The slopes leave out spin–orbit coupling, which can change them.", "The remaining notes are on the crystal's structure and ground state.", "The gap in r²SCAN is typically 20 to 30% too narrow, by our tests."], "caution": "Some of these results are doubtful; see the notes after them.", "structure": {"cell": {"a": 13.219, "b": 3.832, "c": 6.277, "beta": 92.77}, "sites": [["Sn", "2a", 0, 0, 0], ["Sn", "2a", 0.4258, 0, 0.5137], ["Nb", "2a", 0.1408, 0, 0.5001], ["Nb", "2a", 0.2807, 0, 0.9718], ["O", "2a", 0.1363, 0, 0.8231], ["O", "2a", 0.1887, 0, 0.2219], ["O", "2a", 0.2797, 0, 0.6095], ["O", "2a", 0.3797, 0, 0.2095], ["O", "2a", 0.4414, 0, 0.8373], ["O", "2a", 0.5977, 0, 0.4812], ["O", "2a", 0.7957, 0, 0.9326], ["O", "2a", 0.9764, 0, 0.5171]], "relaxed_in": "r²SCAN", "starting_structure": "a calculated one from the Alexandria database"}, "values": {"gap_slope_with_pressure_meV_per_GPa": -8.1, "gap_slope_with_log_volume_eV": 1.26, "least_direct_gap_slope_with_log_volume_eV": null, "hydrostatic_bulk_modulus_GPa": 157}, "ground_state": {"method": "r²SCAN", "program": "dft", "energy_above_hull_meV_per_atom": 103, "band_gap_eV": 1.27, "band_gap_with_spin_orbit_eV": 1.27, "magnetic_order": "none"}, "notes_on_the_results": {"notes": ["With 2% less and more volume (steps of 0.02 in ln V), and the shape and atoms relaxed, the pressure changes by +3.25 and −3.03 GPa, which is a bulk modulus of 157 GPa. Each 1% of volume changes a by 0.37%, b by 0.25% and c by 0.37%, and the angles too.", "The r²SCAN gap changes by −26 meV when squeezed and by +24 meV when stretched, so dE/d ln V is 1.26 eV and dE/dP is −8.1 meV per GPa.", "The least direct gap changes by −55 meV when squeezed and by +43 meV when stretched. Those make no single slope. The squeezed side alone gives a dE/d ln V of 2.77 eV and the stretched side 2.16, and neither counts as a result."]}, "run_times": {"this_property": ["r²SCAN relaxation in a fixed cell, 9 runs (12 atoms, 240 k-points): from 19 s (4 steps) to 37 s (8 steps) on 16 vCPUs (AMD EPYC), summing to 3.8 min.", "r²SCAN single point with band energies, 3 runs (12 atoms, 60 k-points, bands at 45 k-points): 15 to 16 s each on 4 vCPUs (AMD EPYC), summing to 47 s.", "Together these used 64 vCPU-minutes."]}}